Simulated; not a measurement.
{"formula": "TlGaOS", "space_group": "Pca2_1", "property": "Bader charges", "method": {"name": "r²SCAN+rVV10, with Bader's analysis of the density", "program": "our DFT code", "known_error": "In our tests on over 100 crystals, our DFT code's and VASP's mean charges of an element differed by 0.01 e in the median, and by about 0.3 e at most, in perchlorates, where our DFT code's match a calculation with all the electrons."}, "notes": ["A Bader charge is not an oxidation state: in a salt it's usually smaller, and in an alloy it also counts how the atoms share the space.", "Our own script averages the atoms' charges, and gives any maximum of the density on a bond between two like atoms of a non-metal or metalloid to those atoms.", "The values leave out spin–orbit coupling.", "The remaining notes are on the crystal's structure and ground state.", "The gap in r²SCAN+rVV10 is typically 20 to 30% too narrow, by our tests.", "With spin–orbit coupling a gap in r²SCAN+rVV10 is usually too narrow, so it needn't be nearer the real one than the gap without."], "structure": {"cell": {"a": 5.615, "b": 11.299, "c": 5.228}, "sites": [["Tl", "4a", 0.006, 0.1211, 0], ["Ga", "4a", 0.0827, 0.4234, 0.4332], ["O", "4a", 0.1307, 0.4715, 0.0925], ["S", "4a", 0.0005, 0.2374, 0.4951]], "relaxed_in": "r²SCAN+rVV10", "starting_structure": "a calculated one from the Open Quantum Materials Database"}, "values": {"mean_charges_e": {"Tl": 0.55, "Ga": 1.75, "O": -1.33, "S": -0.97}, "mean_basin_volumes_Å3": {"Tl": 29.2, "Ga": 10.1, "O": 15.3, "S": 28.4}}, "ground_state": {"method": "r²SCAN+rVV10", "program": "our DFT code", "energy_above_hull_meV_per_atom": 39, "magnetic_order": "none"}, "notes_on_the_results": {"notes": ["The remaining notes are on the crystal's structure and ground state.", "The crystal's relaxation began in space group P2_1 with 16 atoms in the primitive cell, and ended within 0.03 Å of the higher symmetry of space group Pca2_1."]}, "run_times": {"this_property": ["Our DFT code, r²SCAN+rVV10 single point with Bader charges (16 atoms, 120 k-points): 33 s on 16 vCPUs (Intel Xeon)."]}}